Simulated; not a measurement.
{"formula": "La2IrZn7", "space_group": "P-4m2", "property": "optical response and colour of a metal", "method": {"name": "r²SCAN", "program": "dft", "known_error": "In our tests on 21 metals, its reflectance near 633 nm missed the measured one by 4 percentage points in the median, but by 19 to 28 in copper, TiN and AuAl₂, and in an earlier test by 38 in VN."}, "notes": ["The spectrum is that of independent particles, without local fields or spin–orbit coupling. The free electrons' damping isn't calculated, but taken as 0.1 eV. The transitions between bands are smeared by 0.1 eV, and their lifetimes, which would smooth peaks and dips, are left out.", "A reflectance is a flat surface's at normal incidence, and the colour is that of its mirror reflection in daylight. They and ε are means over polarisations. The film is free-standing and has that mean ε, and the sunlight is AM1.5G. The sphere is far smaller than the wavelength, and a value for a range is a mean over photon energy.", "r²SCAN misplaces the f levels of La, so the transitions from or to them are unreliable.", "The lowest plasmon is taken as the first energy at which ε₁ rises through zero with an ε₂ under 2, or under 5 if that zero is sharp. The strongest peak of energy loss can lie far higher. Over 8 eV ε₁ often grazes zero, so the plasmon can be many eV wide, and another zero could have counted. Its energy hasn't been tested against measurement."], "values": {"unscreened_plasma_energy_of_free_electrons_eV": 4.09, "least_unscreened_plasma_energy_over_polarisations_eV": 2.63, "polarisation_of_plasmon_and_onset": "across c", "lowest_plasmon_eV": 12.79, "interband_onset_eV": null, "reflectance_percent": {"450 nm": 56, "550 nm": 58, "633 nm": 62, "650 nm": 63}, "permittivity_at_633_nm": {"ε1": -7.8, "ε2": 15}, "interband_ε2": {"0.5 eV": 118, "0.75 eV": 67, "1 eV": 43, "1.25 eV": 31, "1.5 eV": 23, "2 eV": 15, "3 eV": 8.8, "5 eV": 7.1}, "plasmonic_quality_−ε1/ε2_at_633_nm": 0.52, "colour_CIELAB": {"L*": 81, "a*": 1, "b*": 4, "C*": 4}, "sunlight_absorbed_by_an_opaque_piece_percent": 33, "daylight_through_a_10_nm_film_percent": 30, "width_of_hyperbolic_range_eV": 0.0, "absorption_of_a_small_sphere_in_water_um2_per_um3": {"400 to 700 nm": 22, "700 to 1350 nm": 4.2}, "mean_interband_ε2_from_800_to_2500_nm": 50}, "structure": {"cell": {"a": 4.306, "c": 10.289}, "sites": [["La", "2g", 0, 0.5, 0.2402], ["Ir", "1a", 0, 0, 0], ["Zn", "1b", 0.5, 0.5, 0], ["Zn", "1c", 0.5, 0.5, 0.5], ["Zn", "1d", 0, 0, 0.5], ["Zn", "2g", 0, 0.5, 0.6288], ["Zn", "2g", 0, 0.5, 0.8723]], "relaxed_in": "r²SCAN", "starting_structure": "a calculated one from the Alexandria database"}, "ground_state": {"method": "r²SCAN", "program": "dft", "energy_above_hull_meV_per_atom": 60, "magnetic_order": "none"}, "notes_on_the_results": {"notes": ["The free electrons' plasma energy is 4.09 eV (4.6 across c and 2.6 along c). The plasmon is given for light polarised across c, where the crystal conducts best. With the transitions between bands, the lowest plasmon lies at 12.79 eV, where that polarisation's ε₁ rises through zero and ε₂, with the free electrons' part, is 0.74.", "Up to 8 eV, the mean ε₂ of the transitions between bands has a local peak of 10 at 3.9 eV. For light polarised across c, the ε₂ of the transitions between bands is already over 1 at 0.3 eV, the lowest energy that is looked at, so no onset is given. A clear window, in which it stays under 1 just above the plasmon, is looked for only where the plasmon lies under 5 eV.", "At 633 nm, depending on the polarisation, it reflects 63% across c and 59% along c, a contrast of 4 points.", "The absorption of a small sphere of it in water has no strong, clear peak between 0.5 and 5 eV, but rises to 72 μm² per μm³ by 5 eV. The sphere's plasmon needs ε₁ near −3.5 and a small ε₂.", "From 3.54 eV to 3.75 eV, ε₁ is negative for one polarisation and positive for another, and that is the widest of several such stretches. But to count as hyperbolic it has to be larger in size than ε₂ in both, and no such range is 0.05 eV wide. Within that stretch it comes nearest at 3.63 eV, where ε is −0.53 + 8.0i across c and 0.64 + 9.4i along c."]}, "run_times": {"this_property": ["r²SCAN single point with independent-particle optics (10 atoms, 294 k-points, 147-point k-mesh for the optics, 149 bands, k·p interpolation between the k-points): 1.9 min on 4 vCPUs (AMD EPYC)."]}}